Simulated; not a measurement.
{"material": "amorphous SiO₂/largely crystalline HfO₂ with an oxide layer of 75% Th and 25% Ba", "family": "dipole layers between amorphous silica and largely crystalline hafnia", "design": {"dopant": "Th", "codopant": "Ba", "share": 25}, "added_cations_1e14_per_cm2": {"Ba": 1.81, "Th": 5.44}, "method": "Learned potentials made this structure. NEP89 quenched the two films, and PET-MAD relaxed them, and then, with every mass set to 25 u, melted the middle of the stack at 5000 K, held it at 3200 K for 4.5 ps, cooled it to 1400 K in 9 ps and then to 100 K, and relaxed it. r²SCAN at 500 eV (PAW, Γ point, dipole correction) then relaxed it for up to 12 steps, towards 0.12 eV/Å. Atoms tagged 0 stayed where the potentials put them, and those tagged 2 moved as one body. The undoped stacks' and crystalline oxides' values were calculated beforehand in the DFT code, with the same PAW files. A threshold shift is the vacuum step of a blank, which is the same stack with a layer of HfO₂, less this stack's.", "check_against_measurements": "This method missed its check: for six elements, differences between mean shifts were 0.32 V off, where 0.25 was allowed and predicting no change gives 0.44. That supports a large change's direction, and not its size. The other quantities are unchecked. No measured shift was compared for Ba. No measured shift was compared for Th.", "limits": "There is no silicon channel, gate metal or fixed charge, and the layer was put at the interface by hand. The potentials have no explicit long-range electrostatics. PET-MAD's energies favour large dipoles more than r²SCAN's do, so it probably exaggerates differences between layers. The slab's free faces can set its gap. The melt's height is fixed by an assumed volume for each oxide, which the added thickness mostly repeats.", "note": "This is one small glass. Its step scatters from glass to glass by 0.6 to 1.2 V, depending on the layer, so only the mean of many is a prediction. A state's shares are as the DFT code divides it among the atoms, and another division would give other shares.", "zero_of_the_shifts": "The blank only adds HfO₂ to HfO₂, which should shift nothing, yet its vacuum step lies 0.26 ± 0.05 V from that of the stack with no layer, for an unknown cause. So the zero of these shifts is unsure by about that much, and those from the blank were mostly more negative than the measured ones.", "threshold_shift_of_all_cells_V": {"mean": -0.793, "standard_error": 0.072, "cells": 128, "mean_from_the_stack_with_no_layer": -0.529}, "r2SCAN": {"vacuum_step_hafnia_less_silica_eV": -0.99, "slab_gap_eV": 4.122, "highest_filled_state_shares": {"O": 0.94, "Si": 0.0, "Hf": 0.06, "Th": 0.0, "Ba": 0.0}, "lowest_empty_state_shares": {"O": 0.51, "Si": 0.02, "Hf": 0.22, "Th": 0.23, "Ba": 0.03}, "threshold_shift_V": -0.511, "largest_force_left_eV_per_angstrom": 0.09, "dopants": {"Ba": {"effective_coordination_number": 6.7, "oxygen_bond_angstrom": 2.82, "share_of_its_oxygens_on_Si": 0.43, "share_of_its_oxygens_on_Hf": 0.64}, "Th": {"effective_coordination_number": 5.68, "oxygen_bond_angstrom": 2.344, "share_of_its_oxygens_on_Si": 0.4, "share_of_its_oxygens_on_Hf": 0.67}}, "Si_O_Si_bridges": 40, "oxygens_on_one_Si": 16, "O_O_bonds": 0}, "structure_from_the_learned_potentials": {"cell_angstrom": [10.5, 10.5, 30.0], "elements": "O Si O O O O Si O O O Si O O O Si O O Si O Si O Si O O O Si O Si Si O Si Si O O O O Si O O O O O Si O O O O O Si Si Si Si O O O O O O O O Si O O Si Si Si O O Si O Si O O Hf O Hf Hf Hf Hf O Hf O Hf Hf O O Hf O Hf O Hf O Hf O O Hf O O O Hf O Hf O O O O O O O O O O Hf O O O O O O O O O O O Hf Hf Hf O Hf O O Hf O O O O Hf O Hf O Hf O O O O Th O O Th O O Th O O Ba O Th O O Th Ba O O O O Th", "tags": "0101000010011010010001010111010000100011110111101101010110111110100100111122112212211212121122221111122122211221212221111222122111121211122221211111111111111111111111", "positions_angstrom": [[2.121, 7.28, 5.353], [6.664, 9.309, 9.904], [10.264, 1.556, 8.088], [7.915, 2.694, 15.218], [2.691, 8.242, 7.842], [8.355, 8.876, 6.908], [4.831, 10.38, 6.237], [0.05, 10.174, 6.127], [7.846, 1.636, 12.606], [6.27, 8.581, 8.476], [0.687, 0.964, 6.864], [5.294, 9.413, 10.834], [1.266, 2.75, 10.182], [10.127, 7.461, 5.724], [1.614, 7.441, 15.373], [0.096, 8.623, 8.14], [5.405, 4.219, 6.503], [4.572, 5.206, 10.118], [1.073, 3.748, 7.693], [0.381, 2.865, 8.847], [3.674, 9.359, 5.658], [8.647, 4.088, 10.442], [3.021, 3.514, 5.83], [9.276, 7.175, 12.413], [0.8, 4.905, 5.369], [5.983, 5.522, 12.721], [7.062, 4.623, 13.489], [5.683, 0.758, 17.689], [0.868, 6.426, 5.937], [3.493, 4.004, 10.118], [1.425, 3.586, 6.118], [3.498, 0.993, 8.459], [4.831, 1.484, 5.763], [4.603, 10.494, 7.829], [7.305, 0.326, 10.092], [6.742, 6.724, 6.746], [9.913, 8.779, 6.678], [4.023, 2.496, 8.062], [3.409, 0.706, 10.044], [1.767, 5.233, 11.61], [7.836, 8.347, 10.5], [8.158, 5.659, 10.497], [6.857, 8.356, 6.99], [3.81, 6.568, 10.532], [2.735, 8.664, 15.169], [9.582, 3.8, 9.185], [5.556, 4.812, 11.341], [1.055, 6.288, 7.556], [2.339, 6.768, 11.22], [8.034, 7.023, 11.38], [1.317, 7.613, 8.446], [9.518, 6.919, 14.014], [0.813, 2.128, 5.715], [0.294, 7.856, 14.484], [2.126, 0.716, 7.607], [3.633, 10.349, 12.604], [2.565, 7.758, 12.442], [6.137, 9.443, 5.994], [7.429, 2.989, 10.397], [1.374, 7.337, 10.031], [4.408, 0.274, 11.268], [9.495, 3.819, 11.776], [6.648, 6.971, 12.271], [5.452, 5.758, 7.116], [7.054, 1.595, 11.133], [3.242, 7.932, 6.325], [4.287, 6.706, 6.51], [5.469, 1.493, 11.492], [4.372, 2.923, 6.518], [5.309, 5.519, 8.723], [2.241, 3.699, 11.101], [8.266, 7.437, 14.868], [3.522, 3.284, 15.627], [8.835, 3.637, 13.597], [2.477, 3.334, 22.626], [4.228, 4.748, 23.112], [2.728, 2.225, 17.146], [9.45, 2.938, 20.458], [4.227, 9.995, 23.125], [5.982, 5.86, 22.831], [4.153, 5.654, 19.312], [9.476, 3.33, 22.63], [0.727, 4.745, 23.112], [2.65, 8.444, 20.565], [9.738, 6.703, 19.629], [2.477, 0.608, 22.829], [5.993, 9.001, 20.476], [4.226, 8.621, 24.597], [9.234, 8.488, 20.464], [7.723, 3.372, 24.584], [0.676, 0.296, 19.403], [7.749, 9.825, 21.025], [9.478, 2.079, 24.214], [2.477, 8.582, 22.642], [4.224, 3.376, 24.582], [0.728, 9.993, 23.125], [7.347, 7.487, 20.19], [1.349, 7.288, 16.955], [7.836, 4.575, 20.983], [7.888, 5.711, 19.294], [10.468, 2.63, 14.313], [7.729, 4.746, 23.115], [0.727, 6.18, 24.642], [4.545, 7.666, 19.697], [4.228, 0.937, 24.642], [5.974, 3.335, 22.628], [5.975, 8.583, 22.642], [0.71, 9.377, 20.955], [5.999, 4.778, 19.047], [0.728, 0.935, 24.644], [0.73, 3.374, 24.582], [1.336, 1.083, 16.311], [2.478, 7.326, 24.221], [4.155, 4.58, 21.025], [7.733, 6.179, 24.645], [9.477, 0.602, 22.834], [5.98, 0.608, 22.831], [2.276, 6.609, 19.84], [7.699, 2.047, 20.59], [9.029, 0.031, 15.193], [2.261, 9.421, 18.881], [9.479, 5.858, 22.827], [9.476, 8.579, 22.64], [4.227, 6.181, 24.641], [6.004, 3.029, 20.397], [7.726, 9.993, 23.127], [5.978, 2.083, 24.212], [9.83, 1.674, 18.71], [2.541, 2.894, 20.547], [4.054, 6.339, 17.408], [0.632, 1.68, 20.912], [2.478, 2.084, 24.211], [4.181, 9.731, 21.059], [2.476, 5.86, 22.826], [0.758, 4.291, 20.659], [7.531, 6.645, 17.491], [7.394, 0.773, 14.481], [7.728, 0.934, 24.647], [9.479, 7.326, 24.221], [0.728, 8.621, 24.597], [5.979, 7.329, 24.223], [0.997, 3.694, 16.748], [7.723, 8.62, 24.598], [2.188, 1.593, 18.972], [2.88, 4.048, 18.738], [7.645, 8.6, 16.613], [5.512, 8.303, 15.902], [9.594, 9.483, 18.807], [0.813, 5.415, 18.546], [9.854, 5.326, 14.256], [6.299, 9.805, 13.776], [4.626, 8.371, 13.544], [2.455, 2.926, 12.49], [9.233, 4.225, 18.667], [1.205, 0.026, 13.736], [5.919, 2.144, 18.429], [1.831, 4.063, 14.378], [5.895, 9.792, 18.515], [4.84, 6.004, 13.735], [3.777, 8.535, 17.347], [5.771, 4.837, 16.1], [4.318, 2.039, 20.693], [6.724, 0.495, 16.444], [2.247, 6.107, 14.777], [4.147, 0.648, 17.106], [9.789, 2.145, 16.58]]}, "structure_after_r2SCAN": {"cell_angstrom": [10.5, 10.5, 30.0], "elements": "O Si O O O O Si O O O Si O O O Si O O Si O Si O Si O O O Si O Si Si O Si Si O O O O Si O O O O O Si O O O O O Si Si Si Si O O O O O O O O Si O O Si Si Si O O Si O Si O O Hf O Hf Hf Hf Hf O Hf O Hf Hf O O Hf O Hf O Hf O Hf O O Hf O O O Hf O Hf O O O O O O O O O O Hf O O O O O O O O O O O Hf Hf Hf O Hf O O Hf O O O O Hf O Hf O Hf O O O O Th O O Th O O Th O O Ba O Th O O Th Ba O O O O Th", "tags": "0101000010011010010001010111010000100011110111101101010110111110100100111122112212211212121122221111122122211221212221111222122111121211122221211111111111111111111111", "positions_angstrom": [[2.121, 7.28, 5.353], [6.633, 9.193, 9.939], [10.264, 1.556, 8.088], [7.787, 2.299, 15.162], [2.691, 8.242, 7.842], [8.355, 8.876, 6.908], [4.831, 10.38, 6.237], [0.05, 10.174, 6.127], [7.81, 1.406, 12.559], [6.27, 8.581, 8.476], [0.687, 0.964, 6.864], [5.231, 9.291, 10.791], [1.241, 2.683, 10.173], [10.127, 7.461, 5.724], [1.487, 6.928, 15.276], [0.096, 8.623, 8.14], [5.405, 4.219, 6.503], [4.521, 5.169, 10.08], [1.073, 3.748, 7.693], [0.381, 2.865, 8.847], [3.674, 9.359, 5.658], [8.583, 3.95, 10.396], [3.021, 3.514, 5.83], [9.195, 6.863, 12.376], [0.8, 4.905, 5.369], [5.904, 5.236, 12.652], [6.968, 4.294, 13.384], [5.525, 0.133, 17.537], [0.868, 6.426, 5.937], [3.365, 4.064, 9.932], [1.425, 3.586, 6.118], [3.498, 0.993, 8.459], [4.831, 1.484, 5.763], [4.603, 10.494, 7.829], [7.305, 0.179, 10.093], [6.742, 6.724, 6.746], [9.913, 8.779, 6.678], [4.023, 2.496, 8.062], [3.391, 0.649, 10.032], [1.646, 5.163, 11.491], [7.755, 8.182, 10.547], [8.039, 5.496, 10.411], [6.857, 8.356, 6.99], [3.805, 6.514, 10.66], [2.596, 8.167, 15.156], [9.559, 3.767, 9.152], [5.475, 4.588, 11.242], [1.055, 6.288, 7.556], [2.258, 6.677, 11.216], [7.936, 6.809, 11.355], [1.317, 7.613, 8.446], [9.388, 6.513, 13.966], [0.813, 2.128, 5.715], [0.152, 7.444, 14.471], [2.126, 0.716, 7.607], [3.57, 10.151, 12.579], [2.375, 7.652, 12.464], [6.137, 9.443, 5.994], [7.398, 2.815, 10.339], [1.372, 7.334, 10.017], [4.349, 0.136, 11.27], [9.411, 3.664, 11.734], [6.555, 6.709, 12.243], [5.452, 5.758, 7.116], [7.01, 1.442, 11.104], [3.242, 7.932, 6.325], [4.287, 6.706, 6.51], [5.434, 1.341, 11.488], [4.372, 2.923, 6.518], [5.309, 5.519, 8.723], [2.225, 3.682, 11.014], [8.121, 7.027, 14.792], [3.478, 2.733, 15.546], [8.73, 3.26, 13.514], [2.296, 2.587, 22.446], [4.046, 4.002, 22.932], [2.669, 1.628, 17.015], [9.269, 2.23, 20.263], [4.045, 9.249, 22.946], [5.8, 5.114, 22.652], [4.022, 4.969, 19.129], [9.294, 2.584, 22.45], [0.546, 3.999, 22.932], [2.468, 7.748, 20.394], [9.57, 6.01, 19.476], [2.295, -0.138, 22.65], [5.826, 8.294, 20.329], [4.044, 7.875, 24.417], [9.055, 7.783, 20.289], [7.542, 2.626, 24.405], [0.501, -0.392, 19.218], [7.58, 9.118, 20.848], [9.296, 1.333, 24.034], [2.295, 7.836, 22.462], [4.042, 2.63, 24.403], [0.547, 9.247, 22.946], [7.173, 6.783, 20.027], [1.216, 6.64, 16.838], [7.668, 3.87, 20.791], [7.728, 5.028, 19.102], [10.359, 2.23, 14.17], [7.548, 3.999, 22.935], [0.545, 5.434, 24.463], [4.391, 6.983, 19.514], [4.046, 0.19, 24.462], [5.793, 2.589, 22.448], [5.793, 7.837, 22.462], [0.52, 8.664, 20.765], [5.856, 4.114, 18.859], [0.546, 0.189, 24.464], [0.548, 2.628, 24.403], [1.243, 0.606, 16.091], [2.296, 6.58, 24.041], [4.02, 3.867, 20.841], [7.551, 5.433, 24.466], [9.296, -0.144, 22.654], [5.798, -0.138, 22.652], [2.146, 5.903, 19.703], [7.512, 1.359, 20.391], [8.946, -0.345, 15.083], [2.09, 8.744, 18.72], [9.297, 5.112, 22.648], [9.294, 7.833, 22.461], [4.046, 5.435, 24.461], [5.818, 2.358, 20.231], [7.544, 9.247, 22.948], [5.796, 1.337, 24.033], [9.641, 0.962, 18.529], [2.378, 2.184, 20.371], [3.913, 5.67, 17.247], [0.441, 0.943, 20.739], [2.297, 1.338, 24.031], [4.003, 9.012, 20.886], [2.294, 5.114, 22.647], [0.581, 3.575, 20.485], [7.398, 6.057, 17.349], [7.303, 0.387, 14.398], [7.546, 0.188, 24.467], [9.297, 6.58, 24.041], [0.546, 7.875, 24.417], [5.798, 6.582, 24.043], [0.915, 3.189, 16.613], [7.541, 7.874, 24.419], [1.996, 0.916, 18.782], [2.748, 3.354, 18.578], [7.568, 8.097, 16.604], [5.405, 7.834, 15.774], [9.373, 8.754, 18.589], [0.674, 4.774, 18.406], [9.716, 4.938, 14.236], [6.224, 9.487, 13.6], [4.546, 8.063, 13.476], [2.598, 2.899, 12.353], [9.088, 3.545, 18.44], [1.04, -0.564, 13.601], [5.673, 1.523, 18.281], [1.781, 3.564, 14.337], [5.766, 9.18, 18.373], [4.741, 5.698, 13.645], [3.675, 7.895, 17.233], [5.702, 4.334, 15.906], [4.138, 1.332, 20.534], [6.618, -0.047, 16.328], [2.109, 5.658, 14.553], [4.005, -0.012, 16.935], [9.701, 1.66, 16.438]]}, "run_times": ["melt and quench of 2 cells with the learned potential PET-MAD, 64 runs (166 atoms): 2,287 to 4,981 s each on 4 vCPUs (AMD EPYC, Intel Xeon).", "r²SCAN relaxation, 128 runs (166 atoms): 161 to 1,592 s each on 16 vCPUs (AMD EPYC, Intel Xeon).", "HSE06 single point, 4 runs (166 atoms): 442 to 631 s each on 16 vCPUs (AMD EPYC)."]}